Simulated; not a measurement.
{"series": "Scattering at PdSi(010), with one point defect in a cell", "what_changes": "the defect", "about": "These values are gathered from the members' own records, and the series may have further members that aren't given here. A pair of members is compared in the methods that have both. The methods disagree on it if two put it in opposite orders, each by more than any stated margin, and it's otherwise too close to tell if one is within that margin. Signs are counted likewise. A percentage is null where the mean size is within the margin. Agreement between methods doesn't show that they're right.", "quantities": [{"quantity": "drift_lost", "methods_and_checks": ["Plane-wave PAW DFT in the DFT code gave the probabilities with which the face reflects each Bloch state at the Fermi level of a half-infinite crystal into each other one. Boltzmann's equation then gave what that costs a current along the face, with the crystal's own band velocities and one mean free path for all states. Nothing is fitted. Structures were relaxed in r²SCAN (with rVV10 under a sheet), in cells about 1 nm wide, but for steps and ordered layers. A learned potential first relaxed any defects and roughness, and annealed or melted any cover that was laid at random, which may have ordered. All methods share those structures. Faces and their endings were chosen by their geometry, and not by their energies. drift_lost is 0 for a face that keeps every electron's velocity along it, and 1 for a diffuse one, and it passes 1 where electrons are turned back. One minus it is the specularity that gives a thick film the same resistivity under Fuchs' boundary condition on this crystal's own Fermi surface. That isn't the one that the free-electron formula would fit, nor the share that keeps its wavevector. The added resistivity times the thickness is for one such face on a film that is much thicker than the mean free path, and doesn't depend on that path. Both are means over the current's directions in the face, unless one is named. A point defect's cross-section is the rise in drift_lost over the flat bare face's, times the area for each defect. The atoms are frozen. Left out are roughness on scales beyond the cell, any conduction by surface states or by a covering layer itself, collisions while an electron lingers at the face, and a thin film's own quantised bands. This method missed its lab check. The main method differed from 14 measured rises in resistivity of thin single-crystal films, of 6 elemental metals, by a factor of 1.8 on average (all too low), with a guessed roughness or cover and the other face diffuse. In the one magnet it was over fourfold too low. It differed from 12 measured effects of covering or roughening a face by a factor of 2.0 on average, and on differences between one metal's covers did hardly better than predicting none. Nearly all of those measurements are from one laboratory. No compound has a firm check. Earlier calculations of scattering at faces missed too. For adsorbates in eight small cells, a cutoff of 570 eV, a thicker slab and a denser self-consistent mesh each moved drift_lost by at most 1.5%, four times the summed k-points by at most 3% (but one bare face's by 7%), and a deeper and finer relaxation by at most 6%. Cells 1.5 times as wide moved it by at most 3% for four rough faces and by +13% for an oxidised one, and raised four lone adsorbates' cross-sections by 0 to 23%. A smearing of 0.2 eV can itself change a face's reflections. Quantum wave packets, in tight-binding models fitted to DFT, were run on wide unrelaxed films 4 to 10 nm thick, with a lifetime of 15 fs. Their rise over the bulk's resistivity was the following multiple of this model's for the same finite film: 1.07 to 1.4 for rough Cu(111) and Cu(100), 1.4 to 1.6 for rough Rh(111), 1.6 to 2.4 for rough Mo(100), 0.8 to 0.9 for flat Cu(111), 1.2 to 1.3 for flat Rh(111), and 1.6 to 1.9 for flat Mo(100). On flat Cu(100) they gave a rise of 2 to 4%, where this model gives under 0.5%."], "members": [{"member": "flat and bare", "r²SCAN": 0.448, "PBEsol": 0.438, "LAK": 0.487}, {"member": "one adsorbed C in the cell", "note": "It has one in each 137 Å².", "r²SCAN": 0.774, "PBEsol": 0.77, "LAK": 0.794}, {"member": "one adsorbed Cl in the cell", "note": "It has one in each 137 Å².", "r²SCAN": 0.627, "PBEsol": 0.611, "LAK": 0.66}, {"member": "one adsorbed F in the cell", "note": "It has one in each 137 Å².", "r²SCAN": 0.624, "PBEsol": 0.609, "LAK": 0.655}, {"member": "one adsorbed H in the cell", "note": "It has one in each 137 Å².", "r²SCAN": 0.636, "PBEsol": 0.624, "LAK": 0.665}, {"member": "one adsorbed N in the cell", "note": "It has one in each 137 Å².", "r²SCAN": 0.744, "PBEsol": 0.739, "LAK": 0.764}, {"member": "one adsorbed O in the cell", "note": "It has one in each 137 Å².", "r²SCAN": 0.724, "PBEsol": 0.712, "LAK": 0.748}], "agreement": {"margin": 0.02, "all methods": {"on_each_member's_sign": {"agree": 7, "disagree": 0}, "on_each_pair's_order": {"agree": 17, "disagree": 0, "too_close_to_tell": 4}}, "PBEsol against r²SCAN": {"on_each_member's_sign": {"agree": 7, "disagree": 0}, "on_each_pair's_order": {"agree": 17, "disagree": 0, "too_close_to_tell": 4}, "mean_difference": -0.0106, "mean_absolute_difference_as_percent_of_the_mean_size": 1.6, "mean_absolute_difference_in_changes_between_members_as_percent_of_their_mean_size": 4.4}, "LAK against r²SCAN": {"on_each_member's_sign": {"agree": 7, "disagree": 0}, "on_each_pair's_order": {"agree": 17, "disagree": 0, "too_close_to_tell": 4}, "mean_difference": 0.028, "mean_absolute_difference_as_percent_of_the_mean_size": 4.3, "mean_absolute_difference_in_changes_between_members_as_percent_of_their_mean_size": 6.8}}}]}